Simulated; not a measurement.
{"formula": "Ba2Au4Ga3Al", "space_group": "P-4m2", "property": "electric field gradients and quadrupole couplings", "method": {"name": "r²SCAN", "program": "dft", "known_error": "These runs use's own PAW data, which differ from the ground state's."}, "notes": ["The gradients are for atoms at rest. Vzz is the tensor's principal value of largest size. A coupling is the size of eQVzz/h, for the isotope's tabulated quadrupole moment Q (Stone, IAEA, INDC(NDS)-0833, 2021). A site's number counts its element's sites in the structure's order.", "Spin–orbit coupling is left out, which can move the gradients at and beside Au. In our tests it moved some heavy elements' by next to nothing, and Bi's in Bi₂Se₃ by over half."], "caution": "Some of these results are doubtful; see the notes after them.", "structure": {"cell": {"a": 4.637, "c": 10.606}, "sites": [["Ba", "2g", 0, 0.5, 0.2491], ["Au", "1a", 0, 0, 0], ["Au", "1b", 0.5, 0.5, 0], ["Au", "2g", 0, 0.5, 0.6215], ["Ga", "1c", 0.5, 0.5, 0.5], ["Ga", "2g", 0, 0.5, 0.8777], ["Al", "1d", 0, 0, 0.5]], "relaxed_in": "r²SCAN", "starting_structure": "a calculated one from the Alexandria database"}, "values": {"sites": {"Ba": {"Vzz_1e21_V_per_m2": 1.24, "asymmetry": 0.65, "isotope": "137Ba", "quadrupole_coupling_size_MHz": 7.1, "highest_NQR_line_MHz": 3.79}, "Au1": {"Vzz_1e21_V_per_m2": 11.5, "asymmetry": 0.0, "Vzz_axis": "along c", "isotope": "197Au", "quadrupole_coupling_size_MHz": 152, "highest_NQR_line_MHz": 76.2}, "Au2": {"Vzz_1e21_V_per_m2": 11.6, "asymmetry": 0.0, "Vzz_axis": "along c", "isotope": "197Au", "quadrupole_coupling_size_MHz": 153, "highest_NQR_line_MHz": 76.5}, "Au3": {"Vzz_1e21_V_per_m2": 3.48, "asymmetry": 0.35, "Vzz_axis": "along c (towards a neighbouring Ga)", "isotope": "197Au", "quadrupole_coupling_size_MHz": 46.0, "highest_NQR_line_MHz": 23.5}, "Ga1": {"Vzz_1e21_V_per_m2": -1.43, "asymmetry": 0.0, "isotope": "69Ga", "quadrupole_coupling_size_MHz": 5.92, "highest_NQR_line_MHz": 2.96}, "Ga2": {"Vzz_1e21_V_per_m2": -0.41, "asymmetry": 0.17, "isotope": "69Ga", "quadrupole_coupling_size_MHz": 1.7, "highest_NQR_line_MHz": 0.852}, "Al": {"Vzz_1e21_V_per_m2": -0.86, "asymmetry": 0.0, "isotope": "27Al", "quadrupole_coupling_size_MHz": 3.06, "highest_NQR_line_MHz": 0.918}}}, "ground_state": {"method": "r²SCAN", "program": "dft", "energy_above_hull_meV_per_atom": 31, "magnetic_order": "none"}, "notes_on_the_results": {"notes": ["At Au3, a coarser mesh of k-points changes the gradient by 8%.", "By Löwdin's projections in the DFT code, Au1's d orbitals hold 9.61 electrons, and dxy + dx²−y² − (dxz + dyz)/2 − dz² is −0.01, with z along the axis of Vzz; Au2's d orbitals hold 9.61 electrons, and dxy + dx²−y² − (dxz + dyz)/2 − dz² is −0.01, with z along the axis of Vzz; Au3's d orbitals hold 9.56 electrons, and dxy + dx²−y² − (dxz + dyz)/2 − dz² is −0.03, with z along the axis of Vzz. These counts move charge from anions to cations, so they compare only between sites with like neighbours, and to about 0.03 electron. A positive imbalance makes Vzz more positive, but uneven p orbitals, which aren't counted, often outweigh it.", "The gradient at Au1, Au2 and Au3 is less sure than the known error says. Those of linear gold(I) were 11 to 38% too small, and those of square-planar gold(III) up to 1.9 mm/s off, most of all where the measured one is near zero.", "At Ba, Ga1, Ga2 and Al, a coarser mesh of k-points may change the gradient by up to a quarter, or by 0.04 × 10²¹ V/m² where it is small."]}, "run_times": {"this_property": ["r²SCAN single point with electric field gradients (10 atoms, 1,690 k-points): 3.1 min on 4 vCPUs (Intel Xeon).", "r²SCAN single point with electric field gradients on a coarser k-mesh as a check (10 atoms, 784 k-points): 48 s on 4 vCPUs (Intel Xeon).", "r²SCAN single point (10 atoms, 384 k-points): 41 s on 4 vCPUs (AMD EPYC).", "Together these used 19 vCPU-minutes."]}}